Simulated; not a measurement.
{"formula": "Dy2Mo2O7", "space_group": "I4_1/a", "property": "surface energy and band edges", "of": {"face": "(1 0 0)", "termination": "half a plane of O, with half a plane of DyMo at 0.26 Å, half a plane of O at 0.53 Å and DyMoO3 at 2.08 Å beneath it as cut"}, "method": {"name": "r²SCAN+U (U = 2.7 eV on Mo) on a slab, with HSE06 for the band edges that are marked so", "program": "our DFT code", "known_error": "Magnets with a gap are untested, and on ten faces of other crystals ionisation energies were on average 0.8 eV too low in r²SCAN and 0.4 eV off in HSE06, and up to 1.7 and 1.1 too low. No slab in those tests had a U."}, "notes": ["The slab was started in the crystal's magnetic order, and no other was tried at the face.", "The moments are sizes, for each element's outermost atoms, however deep those lie. Each is within a sphere whose radius is about 0.4 of its atom's shortest bond, so a change in that bond at the face changes the value by that alone.", "The cut isn't flat, but goes round some atoms.", "The cut breaks 10.7 Dy–O (2.23 to 2.52 Å) and 8.0 Mo–O (2.00 to 2.07 Å) bonds per nm², for the two new faces together.", "The band edges leave out the 4f levels of Dy, which may really lie in the gap and set the ionisation energy or the affinity.", "The slab is bare and stoichiometric. A learned potential (PET-OMat) chose its cut and starting positions, from which r²SCAN+U relaxed it, with its middle held. A reconstruction may have been missed.", "The remaining notes are on the crystal's structure and ground state.", "Dy is calculated as trivalent, with its 4f electrons held in the core, so their moment and levels are left out. Its PAW file is pslibrary's, regenerated with an added f projector that was set by agreement with VASP.", "The gap in r²SCAN+U may be too narrow, but a U on Mo or W can also open a gap in a crystal that is really a metal.", "r²SCAN+U can choose the wrong magnetic order, or give one to a crystal that really has none.", "With a U, an order of the d orbitals can distort a crystal far more than it really does."], "caution": "Some of these results are doubtful; see the notes after them.", "structure": {"origin_choice": 2, "cell": {"a": 7.279, "c": 10.265}, "sites": [["Dy", "8c", 0, 0, 0], ["Mo", "8d", 0, 0, 0.5], ["O", "4a", 0, 0.25, 0.125], ["O", "8e", 0, 0.25, 0.4124], ["O", "16f", 0.211, 0.0335, 0.633]], "relaxed_in": "r²SCAN+U (U = 2.7 eV on Mo)", "starting_structure": "a calculated one from the Materials Project", "slab": {"atoms": 110, "thickness_A": 18.2, "surface_cell": {"a": 7.28, "b": 10.27, "gamma": 90.0}}}, "values": {"surface_energy_J_per_m2": 1.4, "ionisation_energy_eV": 4.23, "electron_affinity_eV": 3.38, "ionisation_energy_hse06_eV": 4.1, "electron_affinity_hse06_eV": 3.16, "gap_at_face_eV": 0.85, "tensile_surface_stress_averaged_over_directions_N_per_m": 1.5, "outer_atoms_move_out_from_slab_middle_A": {"O": -0.16}, "moment_within_spheres_of_topmost_atoms_μB": {"Mo": 1.09}, "their_moment_within_spheres_in_the_crystal_μB": {"Mo": 1.15}}, "ground_state": {"method": "r²SCAN+U", "program": "our DFT code", "energy_above_hull_meV_per_atom": 0, "magnetic_order_without_4f_moments": "ferromagnetic"}, "notes_on_the_results": {"notes": ["Those differ slightly, which adds to the error of any difference between the runs, and can by itself fail a check.", "In HSE06 the crystal and the slab may have their open shells in different states, so its band edges are less sure.", "In the slab's middle, the orbitals that have a U started from the crystal's own filling. Near its faces they went on from a thinner slab's, which had started from that too. The free atoms were slightly shaken. Some or all of the outer Mo ions ended in another filling than the crystal's. The outer ions' other fillings weren't searched, and one may lie lower.", "The remaining notes are on the crystal's structure and ground state.", "The crystal's relaxation began in space group Fd-3m with 22 atoms in the primitive cell, and didn't keep that symmetry.", "The gap depends on the magnetic order: on the k-points of the final runs in r²SCAN+U, an order with opposed spins at +9.0 meV per Mo has a gap about 0.3 eV wider than the given order's."]}, "run_times": {"this_property": ["The learned potential PET-OMat, first guess at the structure, which DFT may not use (22 atoms): 10 s on 4 vCPUs (AMD EPYC).", "The learned potential PET-OMat, screening and relaxations of candidate slabs, 6 runs: from 14 s (at most 96 atoms) to 7.8 min (at most 96 atoms, 8 faces) on 16 vCPUs (AMD EPYC), summing to 17 min.", "Our DFT code, r²SCAN+U single point, 14 runs (spin-polarised): from 19 s (22 atoms, 96 k-points) to 13 min (66 atoms, 64 k-points, cell with vacuum) on 16 vCPUs (AMD EPYC), summing to 36 min.", "Our DFT code, r²SCAN+U single point, 4 runs (spin-polarised, cell with vacuum): from 18 min (110 atoms, 48 k-points) to 45 min (176 atoms, 32 k-points) on 32 vCPUs (AMD EPYC), summing to 2.2 h.", "Our DFT code, r²SCAN+U relaxation in a fixed cell, 6 runs (spin-polarised): from 96 s (22 atoms, 120 k-points, 6 steps) to 23 min (110 atoms, 12 k-points, cell with vacuum, 15 steps) on 16 vCPUs (AMD EPYC), summing to 53 min.", "Our DFT code, r²SCAN+U single point with band energies, 2 runs (110 atoms, 12 k-points, bands at 17 k-points, spin-polarised, cell with vacuum): 7.0 to 7.1 min each on 16 vCPUs (AMD EPYC).", "Our DFT code, r²SCAN+U single point with band energies, 2 runs (22 atoms, bands at 1 k-point, spin-polarised): 15 s (3×3×3 k-mesh) and 21 s (4×4×4 k-mesh) on 4 vCPUs (AMD EPYC).", "Our DFT code, HSE06 single point with band energies, 2 runs (22 atoms, 3×3×3 k-mesh, bands at 2 k-points, spin-polarised): 2.2 to 3.1 min each on 16 vCPUs (AMD EPYC).", "Our DFT code, PBEsol+U single point, 2 runs (22 atoms, 2×2×2 k-mesh, spin-polarised): 10 to 12 s each on 4 vCPUs (AMD EPYC).", "Our DFT code, PBEsol+U search for the lowest filling of the orbitals (22 atoms, 2×2×2 k-mesh, spin-polarised, light settings): 56 s on 4 vCPUs (AMD EPYC).", "Our DFT code, HSE06 single point (66 atoms, 6 k-points, spin-polarised, cell with vacuum): 85 min on 32 vCPUs (AMD EPYC).", "Our DFT code, r²SCAN+U single point, 4 runs (spin-polarised, cell with vacuum): from 17 min (110 atoms, 12 k-points) to 66 min (176 atoms, 8 k-points) on 32 vCPUs, summing to 2.5 h.", "Together these used 230 vCPU-hours.", "These runs were for 6 cuts of its faces together."]}}